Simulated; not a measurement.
{"formula": "Ba3Ir4Sn4", "space_group": "I-43m", "property": "Bader charges", "method": {"name": "r²SCAN, with Bader's analysis of the density", "program": "our DFT code", "known_error": "In our tests on over 100 crystals, our DFT code's and VASP's mean charges of an element differed by 0.01 e in the median, and by about 0.3 e at most, in perchlorates, where our DFT code's match a calculation with all the electrons."}, "notes": ["A Bader charge is not an oxidation state: in a salt it's usually smaller, and in an alloy it also counts how the atoms share the space.", "Our own script averages the atoms' charges, and gives any maximum of the density on a bond between two like atoms of a non-metal or metalloid to those atoms.", "Electrons between the atoms, as in an electride, count as an atom's unless the density has a maximum there.", "The values leave out spin–orbit coupling."], "structure": {"cell": {"a": 8.247}, "sites": [["Ba", "6b", 0, 0.5, 0.5], ["Ir", "8c", 0.1222, 0.1222, 0.1222], ["Sn", "8c", 0.3069, 0.3069, 0.3069]], "relaxed_in": "r²SCAN", "starting_structure": "a calculated one, made by putting other elements into a structure from the Materials Project or the Crystallography Open Database and relaxing it with the learned potential PET-OMat"}, "values": {"mean_charges_e": {"Ba": 1.22, "Ir": -1.06, "Sn": 0.14}, "mean_basin_volumes_Å3": {"Ba": 26.8, "Ir": 24.5, "Sn": 25.5}}, "ground_state": {"method": "r²SCAN", "program": "our DFT code", "energy_above_hull_meV_per_atom": 0, "magnetic_order": "none"}, "run_times": {"this_property": ["Our DFT code, r²SCAN single point with Bader charges (11 atoms, 7×7×7 k-mesh): 33 s on 4 vCPUs (AMD EPYC)."]}}